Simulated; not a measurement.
{"formula": "Y3ONS2", "space_group": "C2/m", "property": "electronic permittivity and Born charges", "method": {"name": "HSE06 perturbation theory, with the ions held, on the structure from r²SCAN", "program": "dft", "known_error": "In our tests of HSE06 on 19 crystals without moments, the electronic permittivity was typically 2% from the measured one, and at worst 35% too low."}, "notes": ["The indices and the reflectance, at normal incidence, hold well below the gap and above the vibrations, and the polarisability is by Clausius and Mossotti's relation. A single permittivity is a mean over directions, and the single index and the reflectance follow from the mean electronic permittivity. The principal indices are listed lowest first, and the birefringence is their spread.", "Tensors have x along a and y in the plane of a and b, and a Born tensor is that of the atom at its site's listed position, with a row for each direction of the field. An element's sites are numbered in the structure's order.", "The structure's stability wasn't tested in HSE06.", "The remaining notes are on the crystal's structure and ground state.", "The gap in r²SCAN is typically 20 to 30% too narrow, by our tests."], "caution": "Some of these results are doubtful; see the notes after them.", "values": {"electronic_permittivity": 5.21, "refractive_index": 2.28, "principal_refractive_indices": [2.258, 2.276, 2.31], "birefringence": 0.053, "reflectance_below_the_gap": 0.153, "electronic_polarisability_Å3_per_formula_unit": 18.9, "electronic_permittivity_tensor": [[5.15, 0, 0.04], [0, 5.34, 0], [0.04, 0, 5.13]], "born_charges_e": [{"site": "Y1", "mean": 3.81, "tensor": [[4.53, 0, 0.62], [0, 4.02, 0], [0.56, 0, 2.89]]}, {"site": "Y2", "mean": 3.48, "tensor": [[3.08, 0, -0.47], [0, 3.57, 0], [-0.47, 0, 3.8]]}, {"site": "Y3", "mean": 3.61, "tensor": [[3.49, 0, -0.07], [0, 3.68, 0], [0.01, 0, 3.64]]}, {"site": "O", "mean": -2.74, "tensor": [[-2.84, 0, 0.13], [0, -2.87, 0], [0.14, 0, -2.52]]}, {"site": "N", "mean": -3.41, "tensor": [[-4.12, 0, 0.28], [0, -3.22, 0], [0.37, 0, -2.89]]}, {"site": "S1", "mean": -2.32, "tensor": [[-2.35, 0, -0.18], [0, -2.36, 0], [-0.36, 0, -2.27]]}, {"site": "S2", "mean": -2.42, "tensor": [[-1.78, 0, -0.3], [0, -2.83, 0], [-0.25, 0, -2.66]]}]}, "structure": {"cell": {"a": 15.134, "b": 3.825, "c": 9.522, "beta": 99.54}, "sites": [["Y", "4i", 0.0524, 0, 0.2625], ["Y", "4i", 0.1967, 0, 0.672], ["Y", "4i", 0.3895, 0, 0.0555], ["O", "4i", 0.4599, 0, 0.8613], ["N", "4i", 0.0951, 0, 0.8055], ["S", "4i", 0.2152, 0, 0.1519], ["S", "4i", 0.3648, 0, 0.5302]], "relaxed_in": "r²SCAN", "starting_structure": "a calculated one, made by putting other elements into a structure from the Materials Project or the Crystallography Open Database and relaxing it with the learned potential PET-OMat"}, "ground_state": {"method": "r²SCAN", "program": "dft", "energy_above_hull_meV_per_atom": 7, "magnetic_order": "none"}, "notes_on_the_results": {"notes": ["Those differ slightly, which adds to the error of any difference between the runs, and can by itself fail a check.", "The field's k-mesh was a little too coarse. So HSE06's response is corrected by two thirds of the change that r²SCAN shows from that mesh to a converged one, since HSE06's electronic permittivity changed by about that share in our tests. Uncorrected, the mean electronic permittivity is 5.16."]}, "run_times": {"this_property": ["HSE06 single point (14 atoms, 25 k-points): 15 s on 16 vCPUs (Intel Xeon).", "HSE06 DFPT permittivity and Born charges with their ground state (14 atoms, 25 k-points): 13 min on 16 vCPUs (Intel Xeon).", "r²SCAN DFPT permittivity and Born charges with their ground state (14 atoms, 25 k-points): 1.7 min on 16 vCPUs (Intel Xeon).", "r²SCAN DFPT permittivity and Born charges with their ground state (14 atoms, 60 k-points, further k-points of its own for the field's response): 26 s on 16 vCPUs (Intel Xeon).", "Together these used 4.2 vCPU-hours."]}}